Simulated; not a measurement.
{"formula": "Sc6AsP2Te3", "space_group": "C2/m", "property": "Bader charges", "method": {"name": "r²SCAN, with Bader's analysis of the density", "program": "our DFT code", "known_error": "In our tests on over 100 crystals, our DFT code's and VASP's mean charges of an element differed by 0.01 e in the median, and by about 0.3 e at most, in perchlorates, where our DFT code's match a calculation with all the electrons."}, "notes": ["A Bader charge is not an oxidation state: in a salt it's usually smaller, and in an alloy it also counts how the atoms share the space.", "Our own script averages the atoms' charges, and gives any maximum of the density on a bond between two like atoms of a non-metal or metalloid to those atoms.", "Electrons between the atoms, as in an electride, count as an atom's unless the density has a maximum there.", "The values leave out spin–orbit coupling."], "values": {"mean_charges_e": {"Sc": 1.62, "As": -1.86, "P": -1.99, "Te": -1.31}, "mean_basin_volumes_Å3": {"Sc": 11.5, "As": 30.7, "P": 29.1, "Te": 36.3}}, "structure": {"cell": {"a": 6.804, "b": 11.791, "c": 7.031, "beta": 108.79}, "sites": [["Sc", "4i", 0.2714, 0, 0.7923], ["Sc", "8j", 0.2399, 0.1703, 0.2088], ["As", "2a", 0, 0, 0], ["P", "4g", 0, 0.3331, 0], ["Te", "2d", 0, 0.5, 0.5], ["Te", "4h", 0, 0.1649, 0.5]], "relaxed_in": "r²SCAN", "starting_structure": "a calculated one from the Alexandria database"}, "ground_state": {"method": "r²SCAN", "program": "our DFT code", "energy_above_hull_meV_per_atom": 37, "magnetic_order": "none"}, "run_times": {"this_property": ["Our DFT code, r²SCAN single point with Bader charges (12 atoms, 360 k-points): 21 s on 16 vCPUs (AMD EPYC)."]}}